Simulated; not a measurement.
{"formula": "CuAlTeSe", "space_group": "Cc", "property": "thermal expansion", "method": {"name": "the quasi-harmonic approximation to first order (Grüneisen's relation), by finite displacements in r²SCAN", "program": "The DFT code for the forces and stresses, with our own scripts for the phonons and their sums", "known_error": "In our test of r²SCAN on 31 insulators without moments, mostly simple and all bonded in three dimensions, the mean coefficient near 300 K was typically 9% from the measured one, and nine in ten were within 20%, while the seven whose axes were compared, all uniaxial, were typically 1 × 10⁻⁶/K off along an axis and 4 at worst, which a crystal that expands more may exceed."}, "notes": ["The phonons are frozen waves at 3 special wavevectors, in supercells of up to 32 atoms, with the crystal pulled and pushed by up to 0.8%.", "The modes and the stiffness are kept as at 0 K, so above 300 K a real crystal's coefficient usually rises further than these do.", "The full quasi-harmonic approximation, which lets the crystal soften as it swells, tends to overshoot in insulators. Here the full approximation takes each frequency as a straight line in the strain. In our test on seven cubic crystals, a fifth to a third of its rise over the first-order value came from that simplification.", "The listed modes are at the volume of 0 K, and their Grüneisen parameters are for pressure from all sides. A single mode's is less sure than a group's, above all at a low frequency.", "Left out are defects, melting and other changes of phase, and any anharmonicity beyond the modes' shift with strain.", "A mean coefficient is over the directions, and at one temperature unless a range is named. The bulk moduli are Reuss's bound. Those at 0 and 300 K are the static lattice's at those temperatures' volumes, so they have only the softening that comes from swelling. The modes are grouped by frequency, and their Grüneisen parameters are weighted by heat capacity. Those, the thermal pressures and any compliances are at the volume of 0 K with zero-point motion, and the mean coefficient is the thermal pressure over three times the modulus there.", "Wavevectors q are in the reciprocal axes of the conventional cell.", "The values leave out spin–orbit coupling.", "The remaining notes are on the crystal's structure and ground state.", "r²SCAN puts Cu's and Ag's filled d levels too high, so such a compound's gap is typically 0.6 to 1.1 eV too narrow, and can close."], "caution": "Some of these results are doubtful; see the notes after them.", "structure": {"cell": {"a": 8.228, "b": 8.225, "c": 7.037, "beta": 124.99}, "sites": [["Cu", "4a", 0, 0.1375, 0], ["Al", "4a", 0.0245, 0.3869, 0.499], ["Te", "4a", 0.1355, 0.1218, 0.7498], ["Se", "4a", 0.1385, 0.3758, 0.2491]], "relaxed_in": "r²SCAN", "starting_structure": "a calculated one from the Open Quantum Materials Database"}, "values": {"mean_linear_expansion_at_300_K_1e-6_per_K": 9.8, "expansion_by_axis_at_300_K_1e-6_per_K": {"a": 11.8, "b": 12.1, "c": 6.9}, "principal_expansions_at_300_K_1e-6_per_K": [5.5, 11.9, 12.1], "mean_linear_expansion_by_temperature_1e-6_per_K": {"100 K": null, "200 K": 8.9, "300 K": 9.8, "400 K": 10.2, "500 K": 10.4, "700 K": 10.6, "1000 K": 10.6, "1300 K": 10.7}, "mean_linear_expansion_from_300_to_1000_K_1e-6_per_K": 10.4, "fully_quasi_harmonic_expansion_at_300_K_1e-6_per_K": 10.4, "mean_gruneisen_parameter_at_300_K": 1.15, "mean_frequency_by_third_of_the_modes_cm-1": {"lowest": 74, "middle": 149, "highest": 289}, "gruneisen_parameter_by_third_of_the_modes": {"lowest": 0.1, "middle": 1.8, "highest": 1.7}, "part_of_mean_expansion_by_third_of_the_modes_1e-6_per_K": {"lowest": 0.2, "middle": 5.3, "highest": 4.3}, "thermal_pressure_at_300_K_MPa_per_K": 1.8, "zero_point_swelling_percent_of_volume": 0.47, "volume_at_300_K_Å3_per_atom": 24.64, "density_at_300_K_g_per_cm3": 5.01, "static_bulk_modulus_GPa": 63, "bulk_modulus_at_0_K_GPa": 62, "bulk_modulus_at_300_K_GPa": 60, "heat_capacity_at_constant_pressure_at_300_K_J_per_K_mol_atoms": 23.5, "specific_heat_at_300_K_J_per_g_K": 0.316, "calculated_wavevectors": [{"at": "q = (1/2, 1/2, 0)", "percent_of_zone": 25.0, "modes_as_cm-1_and_gruneisen_parameter": [[53, -0.3], [60, -0.1], [63, 0.0], [71, 0.1], [73, 0.3], [81, -0.2], [94, 0.6], [100, 0.3], [108, 1.5], [120, 1.5], [142, 1.6], [147, 2.2], [160, 2.4], [167, 2.1], [171, 2.05], [175, 1.39], [179, 2.6], [180, 2.73], [298, 1.36], [307, 1.21], [320, 1.59], [330, 1.24], [338, 1.24], [358, 1.07]]}, {"at": "q = (1/2, 1/2, −1/4)", "percent_of_zone": 50.0, "modes_as_cm-1_and_gruneisen_parameter": [[53, -0.5], [56, -0.3], [59, -0.3], [66, -0.2], [83, 0.3], [83, 0.5], [92, 0.4], [96, 0.4], [109, 1.4], [129, 1.6], [138, 1.4], [151, 2.3], [156, 2.2], [164, 1.9], [171, 2.07], [175, 1.81], [179, 2.47], [181, 2.79], [294, 1.35], [308, 1.37], [320, 1.32], [331, 1.31], [341, 1.27], [359, 1.08]]}, {"at": "q = (1/2, 1/2, 1/2)", "percent_of_zone": 25.0, "modes_as_cm-1_and_gruneisen_parameter": [[54, -0.2], [56, -0.1], [63, -0.1], [70, 0.1], [73, 0.4], [85, 0.0], [93, 0.6], [96, 0.2], [119, 1.1], [124, 1.5], [140, 1.5], [147, 2.2], [157, 2.2], [161, 1.9], [172, 1.96], [175, 2.02], [178, 2.49], [182, 2.8], [292, 1.34], [309, 1.47], [319, 1.16], [331, 1.34], [342, 1.29], [359, 1.09]]}]}, "ground_state": {"method": "r²SCAN", "program": "dft", "energy_above_hull_meV_per_atom": 16, "magnetic_order": "none"}, "notes_on_the_results": {"notes": ["As a check, a set that samples the zone more coarsely (2 special wavevectors, in supercells of up to 16 atoms) gives a mean coefficient of 9.2 × 10⁻⁶/K and a mean Grüneisen parameter of 1.08, both at 300 K. In one direction the two sets' coefficients differ by up to 1.7 × 10⁻⁶/K. Both sets were chosen by the learned potentials PET-OMAD and PET-MAD, which give 8.9 and 8.1 × 10⁻⁶/K for the mean coefficient at 300 K, on structures that the potentials relaxed and DFT didn't.", "At 100 K these wavevectors give a mean coefficient of 5.8 × 10⁻⁶/K, which may be far off and isn't counted as a result, since they stand poorly for the lowest modes.", "In the coarser set of wavevectors, the Grüneisen parameters of the groups of modes differ by up to 0.22, and their mean frequencies by up to 5%.", "Modes with a negative Grüneisen parameter cancel 3% of what the rest adds to the mean coefficient. In the coarser set that share is 7%.", "In so low a symmetry the expansion's principal directions needn't be the cell's axes. That of the lowest coefficient lies at 83° to a, 90° to b and 28° to c, and that of the highest at 90° to a, 0° to b and 90° to c. At the rate that holds at 300 K, β changes by +0.11° for each 1000 K.", "In DFT the crystal has no imaginary mode at the wavevectors that were calculated for these numbers, near the volume that zero-point motion gives it. It is stable throughout the zone in the learned potentials PET-OMAD, PET-MAD and PET-OMat, on structures that the potentials relaxed and DFT didn't.", "A separate calculation of its harmonic spectrum, by frozen waves, found no imaginary mode at its own wavevectors."]}, "run_times": {"this_property": ["The learned potential PET-OMAD, relaxation, and quasi-harmonic phonons in supercells (8-atom unit cell): 93 s on 4 vCPUs (AMD EPYC).", "The learned potential PET-MAD, relaxation, and quasi-harmonic phonons in supercells (8-atom unit cell): 2.7 min on 4 vCPUs (AMD EPYC).", "The learned potential PET-OMat, relaxation, and quasi-harmonic phonons in supercells (8-atom unit cell): 2.2 min on 4 vCPUs (AMD EPYC).", "r²SCAN single point (8 atoms, 128 k-points): 28 s on 4 vCPUs (AMD EPYC).", "r²SCAN single point, 51 runs (8 atoms, 128 k-points): 22 to 34 s each on 4 vCPUs (Intel Xeon), summing to 25 min.", "r²SCAN single point, 688 runs: from 10 s (16 atoms, 72 k-points) to 88 s (32 atoms, 32 k-points) on 16 vCPUs, summing to 6.0 h.", "Together these used 98 vCPU-hours."]}}